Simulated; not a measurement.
{"formula": "Sc2FeRu4RhB2", "space_group": "P4/mbm", "property": "relaxed structure and formation energy", "method": {"name": "r²SCAN", "program": "dft", "known_error": "On magnetic metals in our tests, it missed measured formation enthalpies by 0.08 eV per atom and volumes by 2% on average. Its competing phases and elements may have used any of our builds. Put on one zero, their energies agreed within 0.13 meV per atom in nine of ten, but about one magnetic run in fifty ended in another state."}, "notes": ["A learned potential took the relaxation's first steps, and DFT finished it. No distortion of lower symmetry was looked for, except any that an order of spins or orbitals brings, so the crystal may be unstable against one.", "The hull is built from a list of measured and predicted phases of these elements, in the same method. Most of those were relaxed by a learned potential and then loosely by DFT, which in a few left the potential's cell as it was.", "In our tests the cohesive energies of 22 transition metals missed by 0.4 eV per atom on average, and a compound carries its elements' errors in proportion.", "The states at the Fermi level are averaged over about 0.1 eV.", "Our list of phases has no other structure of this formula, so none was compared.", "The relaxed crystal is itself among the listed phases, one from the Materials Project.", "r²SCAN puts the magnetic metals Cr, Fe and Co too low in energy beside many of their compounds, so one that has been made can seem unstable, most of all where that element is among its competing phases. In our tests, the formation energies of CoSb, Co₂P, Zr₂Co, HfCo₂, FeGe, FeSi and Cr₃Si lay about 0.1 to 0.2 eV per atom above measured ones, but those of Pt's alloys with Cr or Fe (CrPt₃, FePt, FePt₃ and Fe₃Pt) lay about as far below.", "r²SCAN can give a metal moments that are too large, or that the real one lacks, and can choose the wrong order."], "structure": {"cell": {"a": 9.27, "c": 3.012}, "sites": [["Sc", "4g", 0.1762, 0.6762, 0], ["Fe", "2a", 0, 0, 0], ["Ru", "8j", 0.0702, 0.2142, 0.5], ["Rh", "2c", 0, 0.5, 0.5], ["B", "4g", 0.3724, 0.8724, 0]], "relaxed_in": "r²SCAN", "before_relaxation": {"source": "a calculated one from the Materials Project", "space_group": "P4/mbm", "cell": {"a": 9.332, "c": 3.029}, "sites": [["Sc", "4g", 0.1761, 0.6761, 0], ["Fe", "2a", 0, 0, 0], ["Ru", "8j", 0.0705, 0.2137, 0.5], ["Rh", "2c", 0, 0.5, 0.5], ["B", "4g", 0.3729, 0.8729, 0]]}}, "values": {"formation_energy_eV_per_atom": -0.567, "energy_above_hull_meV_per_atom": 23, "cohesive_energy_eV_per_atom": 6.14, "band_gap_eV": 0.0, "states_at_fermi_level_per_eV_per_atom": 0.67, "unenhanced_sommerfeld_coefficient_mJ_per_K2_per_mol_of_atoms": 1.57, "density_g_per_cm3": 8.66, "volume_Å3_per_atom": 12.94, "magnetic_order": "antiferromagnetic", "kind_of_order_is_decided_in_this_method": true, "net_moment_μB_per_formula_unit": 0.0, "dimensions_of_bonding": 3, "is_polar": false, "nearest_neighbours_Å": {"Ru–B": 2.17, "Rh–B": 2.25, "Sc–B": 2.57, "Fe–Ru": 2.58}, "neighbours": {"Sc": "3 B (1 at 2.57 and 2 at 2.85 Å), 2 Rh at 2.76 Å, 8 Ru (4 at 2.81 and 4 at 2.92 Å) and 2 Sc at 3.01 Å", "Fe": "8 Ru at 2.58 Å [cube]", "Ru": "2 B at 2.17 Å (88° apart), 2 Fe at 2.58 Å, 1 Rh at 2.73 Å, 4 Sc (2 at 2.81 and 2 at 2.92 Å) and 5 Ru (1 at 2.83, 2 at 2.96 and 2 at 3.01 Å)", "Rh": "4 B at 2.25 Å, 4 Ru at 2.73 Å, 4 Sc at 2.76 Å and 2 Rh at 3.01 Å", "B": "4 Ru at 2.17 Å, 2 Rh at 2.25 Å and 3 Sc (1 at 2.57 and 2 at 2.85 Å)"}, "shortest_distances_of_other_pairs_Å": {"Fe–Fe": 3.01, "Sc–Fe": 3.42}, "lowest_mixture_of_other_formulas": [{"formula": "Sc2Ru5B4", "space_group": "Pbam", "share_of_atoms": 0.55, "formation_energy_eV_per_atom": -0.683, "structure_is_from": "the Materials Project"}, {"formula": "ScRh", "space_group": "Pm-3m", "share_of_atoms": 0.2, "formation_energy_eV_per_atom": -1.075, "structure_is_from": "the Materials Project"}, {"formula": "Ru", "share_of_atoms": 0.15}, {"formula": "Fe", "share_of_atoms": 0.1}], "energy_above_that_mixture_meV_per_atom": 23}, "notes_on_the_results": {"notes": ["The formation energy is relative to hcp Sc (ferromagnetic in r²SCAN, unlike the real metal; the moments lower that metal by about 40 meV per Sc atom), ferromagnetic bcc Fe, hcp Ru, fcc Rh and α-rhombohedral B."]}, "run_times": {"relaxation_and_ground_state": ["The learned potential PET-OMat, first guess at the structure, which DFT may not use (20 atoms): 11 s on 4 vCPUs (AMD EPYC).", "r²SCAN single point, 2 runs (20 atoms): 30 s (162 k-points, light settings) and 43 s (32 k-points, spin-polarised) on 4 vCPUs (Intel Xeon).", "r²SCAN single point, 14 runs (spin-polarised): from 9 s (20 atoms, 180 k-points, light settings) to 3.1 min (80 atoms, 54 k-points, light settings) on 16 vCPUs (Intel Xeon), summing to 11 min.", "r²SCAN relaxation (20 atoms, 144 k-points, spin-polarised, 5 steps): 40 s on 16 vCPUs (Intel Xeon).", "r²SCAN single point with band energies (20 atoms, 352 k-points, bands at 132 k-points, spin-polarised): 74 s on 16 vCPUs (AMD EPYC).", "Together these used 3.6 vCPU-hours."]}}